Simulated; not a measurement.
{"formula": "FeCoNiGa", "space_group": "F-43m", "property": "relaxed structure and formation energy", "method": {"name": "r²SCAN", "program": "dft", "known_error": "On magnetic metals in our tests, it missed measured formation enthalpies by 0.08 eV per atom and volumes by 2% on average. Its competing phases and elements may have used any of our builds. Put on one zero, their energies agreed within 0.13 meV per atom in nine of ten, but about one magnetic run in fifty ended in another state."}, "notes": ["A learned potential took the relaxation's first steps, and DFT finished it. No distortion of lower symmetry was looked for, except any that an order of spins or orbitals brings, so the crystal may be unstable against one.", "The hull is built from a list of measured and predicted phases of these elements, in the same method. Most of those were relaxed by a learned potential and then loosely by DFT, which in a few left the potential's cell as it was.", "In our tests the cohesive energies of 22 transition metals missed by 0.4 eV per atom on average, and a compound carries its elements' errors in proportion.", "The states at the Fermi level are averaged over about 0.1 eV.", "Our list of phases has no other structure of this formula, so none was compared.", "r²SCAN puts the magnetic metals Cr, Fe and Co too low in energy beside many of their compounds, so one that has been made can seem unstable, most of all where that element is among its competing phases. In our tests, the formation energies of CoSb, Co₂P, Zr₂Co, HfCo₂, FeGe, FeSi and Cr₃Si lay about 0.1 to 0.2 eV per atom above measured ones, but those of Pt's alloys with Cr or Fe (CrPt₃, FePt, FePt₃ and Fe₃Pt) lay about as far below.", "r²SCAN can give a metal moments that are too large, or that the real one lacks, and can choose the wrong order."], "caution": "Some of these results are doubtful; see the notes after them.", "values": {"formation_energy_eV_per_atom": -0.256, "energy_above_hull_meV_per_atom": 54, "cohesive_energy_eV_per_atom": 4.48, "band_gap_eV": 0.0, "states_at_fermi_level_per_eV_per_atom": 0.45, "unenhanced_sommerfeld_coefficient_mJ_per_K2_per_mol_of_atoms": 1.06, "density_g_per_cm3": 8.6, "volume_Å3_per_atom": 11.74, "magnetic_order": "ferromagnetic", "kind_of_order_is_decided_in_this_method": true, "net_moment_μB_per_formula_unit": 5.4, "dimensions_of_bonding": 3, "is_polar": false, "nearest_neighbours_Å": {"Co–Ga": 2.48, "Fe–Co": 2.48, "Fe–Ni": 2.48}, "neighbours": {"Fe": "4 Co at 2.48 Å, 4 Ni at 2.48 Å and 6 Ga at 2.86 Å", "Co": "4 Fe at 2.48 Å, 4 Ga at 2.48 Å and 6 Ni at 2.86 Å", "Ni": "4 Fe at 2.48 Å, 4 Ga at 2.48 Å and 6 Co at 2.86 Å", "Ga": "4 Co at 2.48 Å, 4 Ni at 2.48 Å and 6 Fe at 2.86 Å"}, "lowest_mixture_of_other_formulas": [{"formula": "FeCo", "space_group": "Pm-3m", "share_of_atoms": 0.5, "formation_energy_eV_per_atom": -0.219, "structure_is_from": "the Materials Project"}, {"formula": "NiGa", "space_group": "P6/mmm", "share_of_atoms": 0.5, "formation_energy_eV_per_atom": -0.402, "structure_is_by_analogy": true}], "energy_above_that_mixture_meV_per_atom": 54}, "structure": {"cell": {"a": 5.727}, "sites": [["Fe", "4a", 0, 0, 0], ["Co", "4c", 0.25, 0.25, 0.25], ["Ni", "4d", 0.75, 0.75, 0.75], ["Ga", "4b", 0.5, 0.5, 0.5]], "relaxed_in": "r²SCAN", "before_relaxation": {"source": "a calculated one from the Alexandria database", "space_group": "I-4m2", "cell": {"a": 3.779, "c": 6.603}, "sites": [["Fe", "2a", 0, 0, 0], ["Co", "2c", 0, 0.5, 0.25], ["Ni", "2d", 0, 0.5, 0.75], ["Ga", "2b", 0, 0, 0.5]]}}, "notes_on_the_results": {"notes": ["The crystal's relaxation moved far from the starting structure.", "The crystal's relaxation began in space group I-4m2 with 4 atoms in the primitive cell, and ended within 0.03 Å of the higher symmetry of space group F-43m.", "The formation energy is relative to ferromagnetic bcc Fe, ferromagnetic fcc Co (lower in r²SCAN than its usual form), ferromagnetic fcc Ni and α-Ga.", "The NiGa in the mixture lies 41 meV per atom below a measured form, which is in space group Pm-3m (COD 1523760)."]}, "run_times": {"relaxation_and_ground_state": ["The learned potential PET-OMat, first guess at the structure, which DFT may not use (4 atoms): 13 s on 4 vCPUs (AMD EPYC).", "r²SCAN single point, 19 runs: from 7 s (4 atoms, 200 k-points, spin-polarised) to 46 s (16 atoms, 6×6×6 k-mesh, spin-polarised, light settings) on 4 vCPUs (AMD EPYC), summing to 5.9 min.", "r²SCAN single point, 3 runs (spin-polarised, light settings): from 9 s (8 atoms, 500 k-points) to 16 s (16 atoms, 216 k-points) on 16 vCPUs (AMD EPYC), summing to 37 s.", "r²SCAN relaxation, 2 runs (4 atoms, spin-polarised): 24 s (800 k-points, 8 steps) and 24 s (9×9×9 k-mesh, 5 steps) on 4 vCPUs (AMD EPYC).", "r²SCAN relaxation, 5 runs (spin-polarised): from 12 s (4 atoms, 17×17×17 k-mesh, 4 steps) to 44 s (16 atoms, 200 k-points, 6 steps) on 16 vCPUs (AMD EPYC), summing to 2.3 min.", "r²SCAN single point with band energies, 2 runs (4 atoms, 17×17×17 k-mesh, spin-polarised): 20 s (bands at 5 k-points) and 27 s (bands at 145 k-points) on 4 vCPUs (AMD EPYC).", "Together these used 77 vCPU-minutes."]}}